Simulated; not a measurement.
{"formula": "BaNd2PtO5", "space_group": "P4/mbm", "property": "quasiparticle band gap", "method": {"name": "G₀W₀ from r²SCAN, without phonons or spin–orbit coupling, but for the values that name the coupling", "program": "our DFT code", "known_error": "In our tests on nine compounds of Fe, Co, Ni, Ru or Pt without moments, whose gaps are under 3 eV, G₀W₀ from r²SCAN missed the measured gap by 0.25 eV on average, and was usually too wide."}, "notes": ["The 4f electrons of Nd are held in the core, so this is the gap between the other bands, and any 4f level inside it is missed. There is no harder PAW file with that core, so every run has the usual one for Nd.", "Spin–orbit coupling on Pt can narrow the gap by tenths of an eV or more where its p or d states form a band edge, above all a degenerate one.", "Excitons absorb light below this gap: by some tens of meV in a covalent semiconductor, by up to several tenths of an eV in an oxide, and by 1 to 4 eV where molecular ions or separate groups, such as NO₂⁻ or VO₄³⁻, hold them.", "Our DFT code gives the quasiparticle levels, and our own scripts extrapolate them in plane waves and k-points and interpolate them onto a denser mesh of k-points.", "The remaining notes are on the crystal's structure and ground state.", "Nd is calculated as trivalent, with its 4f electrons held in the core, so their moment and levels are left out. Its PAW file is pslibrary's, regenerated with an added f projector that was set by agreement with VASP.", "The ground state's values with spin–orbit coupling are our DFT code's without it, plus the changes that VASP finds in r²SCAN, since our DFT code can't add it with our PAW files that hold 4f electrons in the core."], "caution": "Some of these results are doubtful; see the notes after them.", "structure": {"cell": {"a": 6.781, "c": 5.937}, "sites": [["Ba", "2a", 0, 0, 0], ["Nd", "4h", 0.1732, 0.6732, 0.5], ["Pt", "2d", 0, 0.5, 0], ["O", "2b", 0, 0, 0.5], ["O", "8k", 0.3603, 0.8603, 0.2525]], "relaxed_in": "r²SCAN", "starting_structure": "a measured one from the Crystallography Open Database"}, "values": {"band_gap_eV": 4.05, "gap_type": "indirect", "valence_top_at": "Z", "conduction_bottom_at": "M", "least_direct_gap_eV": 4.21, "least_direct_gap_at": "M", "numerical_error_eV": 0.09, "quasiparticle_weight_at_valence_top": 0.77, "quasiparticle_weight_at_conduction_bottom": 0.83, "gap_between_the_same_states_in_r²SCAN_eV": 2.82, "gap_between_the_same_states_with_bare_exchange_eV": 11.4, "band_gap_with_spin_orbit_eV": 3.92, "least_direct_gap_with_spin_orbit_eV": 4.04}, "ground_state": {"method": "r²SCAN", "program": "our DFT code", "energy_above_hull_meV_per_atom": 0, "band_gap_eV": 2.82, "band_gap_with_spin_orbit_eV": 2.69, "magnetic_order_without_4f_moments": "none"}, "notes_on_the_results": {"notes": ["On 16 k-points, with the screening and the empty bands cut off at 100 eV, G₀W₀'s gap is an unconverged 3.54 eV. Extrapolating the mesh, from 8 and 16 points, changes that by +0.01 eV. Extrapolating the basis, by runs with harder PAW files and cutoffs of up to 260 eV on a coarser mesh, and by a remainder that is fitted to higher cutoffs in small cells, changes it by +0.50 eV. The numerical error is about ±0.09 eV, mostly from the basis.", "The gap with spin–orbit coupling is G₀W₀'s, less the 0.13 eV that the coupling takes from the gap in VASP's r²SCAN on this structure. That is only an estimate, and may be too wide, since VASP's band edges weren't searched for. The least direct gap with it is estimated in the same way. The coupling can't be added in our DFT code, since our PAW files with 4f electrons in the core are only scalar-relativistic.", "The remaining notes are on the crystal's structure and ground state.", "The crystal's relaxation began in space group P-4b2 with 18 atoms in the primitive cell, and ended within 0.03 Å of the higher symmetry of space group P4/mbm.", "The ground state's band edges weren't searched for again with spin–orbit coupling, so its gap with that may be too wide."]}, "run_times": {"this_property": ["Our DFT code, G₀W₀@r²SCAN quasiparticle energies with their ground state, 5 runs (18 atoms): from 12 s (2 k-points, 700 bands, 100 eV screening cutoff) to 1.9 min (8 k-points, 700 bands, 100 eV screening cutoff) on 4 vCPUs, summing to 6.1 min.", "Our DFT code, G₀W₀@r²SCAN quasiparticle energies with their ground state (18 atoms, 2 k-points, 2,679 bands, 260 eV screening cutoff): 49 s on 16 vCPUs (AMD EPYC).", "Our DFT code, r²SCAN single point with band energies (18 atoms, 36 k-points, bands at 2 k-points): 12 s on 4 vCPUs (AMD EPYC).", "Together these used 38 vCPU-minutes."]}}